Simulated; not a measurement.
{"formula": "ZnThN2", "space_group": "R-3m", "property": "spin–orbit splittings at the band edges", "method": {"name": "r²SCAN with spin–orbit coupling", "program": "dft", "known_error": "In our tests on 11 semiconductors with no atom heavier than tellurium, r²SCAN's split-off energies were typically 5% under the measured ones (in Carrier and Wei, arXiv:cond-mat/0403409), while its gaps are usually too narrow, and its spin splittings have had only one test against measurement (Sakano et al., arXiv:1205.3005)."}, "notes": ["The bands, and so the gap, were made self-consistent with spin–orbit coupling, with no atom moved.", "The crystal has an inversion, which with time reversal keeps every level twofold, so no band's spins are split.", "Coordinates of k are in the reciprocal axes of the conventional cell.", "The remaining notes are on the crystal's structure and ground state.", "The gap in r²SCAN is typically 20 to 30% too narrow, by our tests.", "With spin–orbit coupling a gap in r²SCAN is usually too narrow, so it needn't be nearer the real one than the gap without."], "values": {"r²SCAN_gap_without_the_coupling_eV": 2.35, "r²SCAN_gap_with_the_coupling_eV": 2.12, "valence_top_at": "zone-boundary point k = (0.5, 0, 0.5)", "conduction_bottom_at": "near k = (0.35, 0, 1.49)", "valence_spin_splitting_meV": 0, "valence_spin_splitting_coefficient_α_eV_Å": 0, "conduction_spin_splitting_meV": 0, "conduction_spin_splitting_coefficient_α_eV_Å": 0}, "structure": {"cell": {"a": 3.819, "c": 17.323}, "sites": [["Zn", "3a", 0, 0, 0], ["Th", "3b", 0, 0, 0.5], ["N", "6c", 0, 0, 0.1043]], "relaxed_in": "r²SCAN", "starting_structure": "a calculated one from the Alexandria database"}, "ground_state": {"method": "r²SCAN", "program": "dft", "energy_above_hull_meV_per_atom": 0, "magnetic_order": "none"}, "notes_on_the_results": {"notes": ["Without the coupling, neither edge is a threefold level that lies clear of the other bands, so no split-off energy is given."]}, "run_times": {"this_property": ["r²SCAN+SOC single point with band energies (4 atoms, 196 k-points, with a search for the band edges over many further k-points): 12 s on 4 vCPUs (Intel Xeon)."]}}